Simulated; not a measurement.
{"material": "amorphous SiO₂/largely crystalline HfO₂ with an oxide layer of 75% Ce and 25% Gd", "family": "dipole layers between amorphous silica and largely crystalline hafnia", "design": {"dopant": "Ce", "codopant": "Gd", "share": 25}, "added_cations_1e14_per_cm2": {"Ce": 5.44, "Gd": 1.81}, "method": "Learned potentials made this structure. NEP89 quenched the two films, and PET-MAD relaxed them, and then, with every mass set to 25 u, melted the middle of the stack at 5000 K, held it at 3200 K for 4.5 ps, cooled it to 1400 K in 9 ps and then to 100 K, and relaxed it. r²SCAN in VASP at 420 eV (PAW, Γ point, dipole correction) then relaxed it for up to 12 steps, towards 0.12 eV/Å. Atoms tagged 0 stayed where the potentials put them, and those tagged 2 moved as one body. A threshold shift is the vacuum step of a blank, which is the same stack with a layer of HfO₂, less this stack's. The learned potential is poor for open 4f shells, so it melted Y in place of Gd, and only the DFT relaxation tells the two apart. There Gd is trivalent, with its 4f electrons held in the core, so their levels are left out of the gap. Our DFT code has no PAW file of Eu, Gd or Yb with 4f in the core, so VASP calculated these cells. The undoped ones are our DFT code's.", "check_against_measurements": "This method missed its check: for six elements, differences between mean shifts were 0.32 V off, where 0.25 was allowed and predicting no change gives 0.44. That supports a large change's direction, and not its size. The other quantities are unchecked. No measured shift was compared for Ce. Measured with Gd alone, in other stacks: about −0.35 V from a cap of unknown dose, though +0.11 V without the gate's silicon overlayer (Caraveo-Frescas et al., Applied Physics Letters, 2012).", "limits": "There is no silicon channel, gate metal or fixed charge, and the layer was put at the interface by hand. The potentials have no explicit long-range electrostatics. PET-MAD's energies favour large dipoles more than r²SCAN's do, so it probably exaggerates differences between layers. The slab's free faces can set its gap. The melt's height is fixed by an assumed volume for each oxide, which the added thickness mostly repeats.", "note": "This is one small glass. Its step scatters from glass to glass by 0.6 to 1.2 V, depending on the layer, so only the mean of many is a prediction. A state's shares are of its weight inside VASP's PAW spheres, and another division would give other shares.", "zero_of_the_shifts": "The blank only adds HfO₂ to HfO₂, which should shift nothing, yet its vacuum step lies 0.26 ± 0.05 V from that of the stack with no layer, for an unknown cause. So the zero of these shifts is unsure by about that much, and those from the blank were mostly more negative than the measured ones.", "threshold_shift_of_all_cells_V": {"mean": -0.508, "standard_error": 0.065, "cells": 121, "mean_from_the_stack_with_no_layer": -0.233}, "r2SCAN": {"vacuum_step_hafnia_less_silica_eV": -1.303, "slab_gap_eV": 1.504, "highest_filled_state_shares": {"O": 0.82, "Si": 0.0, "Hf": 0.02, "Ce": 0.16, "Gd": 0.01}, "lowest_empty_state_shares": {"O": 0.01, "Si": 0.0, "Hf": 0.0, "Ce": 0.99, "Gd": 0.0}, "threshold_shift_V": -0.527, "largest_force_left_eV_per_angstrom": 0.141, "dopants": {"Ce": {"effective_coordination_number": 4.38, "oxygen_bond_angstrom": 2.193, "share_of_its_oxygens_on_Si": 0.15, "share_of_its_oxygens_on_Hf": 0.74}, "Gd": {"effective_coordination_number": 5.86, "oxygen_bond_angstrom": 2.341, "share_of_its_oxygens_on_Si": 0.36, "share_of_its_oxygens_on_Hf": 0.55}}, "Si_O_Si_bridges": 45, "oxygens_on_one_Si": 6, "O_O_bonds": 0}, "structure_from_the_learned_potentials": {"cell_angstrom": [10.5, 10.5, 29.0], "elements": "O O Si O O Si O O O O Si Si O Si O O Si Si Si O Si O O O Si Si O O O O Si Si O O O O Si O O O O O Si O Si Si O Si O O O O Si O O O O O O O O Si O Si Si Si O O Si O O O O O Hf O O O O O O Hf Hf Hf Hf O Hf Hf O O O O O O O Hf O Hf O O O O O O Hf O Hf Hf O O Hf O Hf O O O O O Hf Hf Hf O O Hf O O O Hf O O O Hf Hf O O Hf O O O O Hf Hf O O Ce O O O Ce O O O O Ce O Ce O O O O O Gd Ce Gd O O Ce", "tags": "10011100110111100111001010010100011010000001010000110001011001111111010121122121211112211111222221211221122211222122111111112222111221221211222211111111111111111111111", "positions_angstrom": [[3.301, 6.529, 12.333], [4.109, 6.675, 7.169], [1.584, 4.051, 7.692], [9.006, 6.712, 12.841], [6.762, 4.976, 11.252], [1.07, 4.159, 10.912], [2.352, 7.379, 5.416], [8.678, 5.124, 7.309], [3.367, 2.121, 9.702], [8.563, 3.308, 9.306], [1.629, 8.667, 6.136], [1.725, 6.475, 12.777], [9.298, 9.348, 11.914], [1.828, 8.874, 9.308], [7.538, 1.996, 11.269], [1.655, 8.47, 7.763], [7.398, 9.168, 8.225], [5.641, 9.127, 12.755], [9.439, 9.861, 10.381], [2.306, 3.35, 11.665], [3.836, 0.393, 5.994], [2.869, 3.189, 7.224], [4.335, 8.911, 11.779], [0.127, 3.354, 7.528], [3.817, 7.5, 11.156], [7.943, 5.652, 5.945], [7.91, 9.407, 5.125], [0.339, 9.202, 9.874], [6.96, 10.434, 7.305], [2.568, 7.696, 10.125], [5.672, 6.67, 7.589], [6.789, 10.482, 5.684], [5.194, 10.15, 5.444], [2.798, 10.148, 9.629], [6.115, 0.167, 12.511], [5.534, 3.272, 6.35], [8.505, 8.249, 12.865], [0.074, 8.82, 5.648], [6.182, 8.06, 8.285], [6.534, 6.389, 6.258], [7.602, 4.289, 5.073], [2.514, 9.981, 5.742], [3.943, 3.288, 5.995], [5.425, 0.614, 9.958], [9.007, 8.393, 5.851], [6.042, 1.296, 11.361], [3.984, 0.674, 7.6], [2.973, 6.073, 6.163], [8.116, 2.613, 6.976], [3.692, 1.853, 5.24], [10.152, 3.38, 11.157], [1.52, 4.31, 9.337], [9.042, 3.619, 7.824], [3.614, 4.779, 5.341], [7.008, 1.477, 5.04], [5.105, 6.886, 10.45], [8.846, 6.849, 5.298], [1.224, 0.565, 18.105], [1.197, 8.029, 12.935], [8.65, 8.45, 7.45], [5.913, 5.393, 8.557], [3.954, 0.721, 9.206], [9.654, 0.956, 10.176], [8.988, 2.389, 10.564], [3.736, 3.099, 10.933], [5.635, 5.375, 10.187], [9.076, 0.531, 18.263], [4.311, 4.459, 10.335], [7.038, 2.917, 5.81], [8.024, 9.508, 9.664], [1.665, 5.462, 6.914], [4.929, 2.407, 11.804], [0.36, 6.022, 23.954], [0.384, 2.817, 16.113], [2.792, 4.226, 19.74], [8.0, 7.763, 21.945], [5.28, 0.768, 22.14], [1.617, 5.832, 14.245], [8.045, 2.512, 23.899], [4.001, 9.589, 20.264], [0.355, 2.522, 23.959], [5.128, 9.656, 18.38], [2.731, 7.929, 19.804], [10.235, 6.059, 18.265], [4.244, 8.186, 15.863], [0.353, 9.525, 23.96], [6.753, 4.263, 23.526], [7.735, 7.626, 19.879], [6.657, 9.344, 19.781], [1.469, 2.552, 19.848], [3.131, 2.718, 15.924], [6.459, 0.795, 18.174], [8.001, 4.261, 21.941], [8.045, 9.508, 23.905], [5.28, 4.268, 22.136], [1.502, 7.773, 23.531], [0.03, 0.77, 22.143], [2.502, 0.802, 19.83], [2.75, 7.779, 21.944], [1.454, 9.596, 20.128], [6.801, 5.452, 15.208], [8.0, 0.76, 21.947], [5.28, 7.771, 22.138], [6.619, 2.484, 20.149], [5.266, 2.461, 18.659], [0.028, 7.773, 22.144], [4.164, 2.518, 22.426], [6.751, 7.763, 23.53], [3.136, 0.554, 13.696], [3.963, 2.54, 20.319], [1.5, 0.773, 23.534], [8.05, 6.007, 23.9], [9.416, 2.517, 22.428], [9.127, 2.457, 20.206], [5.604, 2.516, 23.954], [2.796, 9.524, 23.904], [3.714, 8.184, 18.096], [5.259, 8.632, 14.219], [7.795, 4.209, 19.757], [10.461, 9.419, 18.691], [9.915, 1.897, 14.565], [3.868, 0.913, 18.354], [0.989, 7.523, 18.892], [7.777, 0.703, 19.811], [2.751, 4.271, 21.94], [2.801, 6.023, 23.895], [2.798, 2.526, 23.902], [9.418, 6.017, 22.428], [9.158, 5.975, 20.309], [9.153, 4.317, 18.26], [3.508, 6.068, 20.274], [9.414, 9.52, 22.431], [6.749, 0.763, 23.531], [4.642, 10.124, 16.385], [5.607, 6.016, 23.95], [4.168, 6.02, 22.422], [6.684, 5.985, 19.42], [0.03, 4.268, 22.142], [1.368, 4.713, 18.369], [9.169, 9.505, 20.319], [1.505, 4.27, 23.529], [4.163, 9.52, 22.429], [5.603, 9.516, 23.957], [2.751, 0.777, 21.947], [8.038, 9.686, 16.303], [4.009, 6.122, 16.154], [0.792, 0.276, 14.837], [6.165, 8.167, 17.146], [5.885, 5.602, 17.091], [2.417, 8.77, 15.58], [6.675, 3.766, 17.954], [0.948, 5.599, 11.632], [8.771, 8.683, 14.415], [2.737, 0.756, 15.942], [8.368, 0.922, 15.31], [10.443, 2.486, 18.24], [0.229, 6.162, 16.41], [4.092, 4.11, 18.225], [8.907, 7.732, 18.304], [0.075, 1.381, 12.74], [10.069, 9.182, 16.684], [2.133, 4.724, 16.078], [7.72, 5.03, 13.275], [0.46, 7.892, 15.103], [6.954, 8.231, 12.37], [8.914, 3.521, 13.852], [1.524, 10.435, 12.791]]}, "structure_after_r2SCAN": {"cell_angstrom": [10.5, 10.5, 29.0], "elements": "O O Si O O Si O O O O Si Si O Si O O Si Si Si O Si O O O Si Si O O O O Si Si O O O O Si O O O O O Si O Si Si O Si O O O O Si O O O O O O O O Si O Si Si Si O O Si O O O O O Hf O O O O O O Hf Hf Hf Hf O Hf Hf O O O O O O O Hf O Hf O O O O O O Hf O Hf Hf O O Hf O Hf O O O O O Hf Hf Hf O O Hf O O O Hf O O O Hf Hf O O Hf O O O O Hf Hf O O Ce O O O Ce O O O O Ce O Ce O O O O O Gd Ce Gd O O Ce", "tags": "10011100110111100111001010010100011010000001010000110001011001111111010121122121211112211111222221211221122211222122111111112222111221221211222211111111111111111111111", "positions_angstrom": [[3.183, 6.633, 12.391], [4.109, 6.675, 7.169], [1.584, 4.051, 7.692], [8.974, 6.956, 13.096], [6.712, 5.068, 11.259], [1.055, 4.247, 10.893], [2.352, 7.379, 5.416], [8.678, 5.124, 7.309], [3.276, 2.099, 9.743], [8.591, 3.292, 9.315], [1.629, 8.667, 6.136], [1.569, 6.637, 12.746], [9.174, 9.428, 11.892], [1.769, 8.879, 9.306], [7.507, 1.977, 11.217], [1.655, 8.47, 7.763], [7.398, 9.168, 8.225], [5.503, 9.191, 12.755], [9.395, 9.898, 10.35], [2.277, 3.436, 11.678], [3.836, 0.393, 5.994], [2.869, 3.189, 7.224], [4.261, 8.955, 11.731], [0.127, 3.354, 7.528], [3.726, 7.531, 11.16], [7.943, 5.652, 5.945], [7.91, 9.407, 5.125], [0.272, 9.186, 9.868], [6.96, 10.434, 7.305], [2.481, 7.702, 10.134], [5.672, 6.67, 7.589], [6.789, 10.482, 5.684], [5.194, 10.15, 5.444], [2.732, 10.153, 9.598], [6.055, 0.201, 12.511], [5.534, 3.272, 6.35], [8.337, 8.432, 12.897], [0.074, 8.82, 5.648], [6.182, 8.06, 8.285], [6.534, 6.389, 6.258], [7.602, 4.289, 5.073], [2.514, 9.981, 5.742], [3.943, 3.288, 5.995], [5.368, 0.628, 9.957], [9.007, 8.393, 5.851], [6.006, 1.322, 11.339], [3.984, 0.674, 7.6], [2.973, 6.073, 6.163], [8.116, 2.613, 6.976], [3.692, 1.853, 5.24], [10.17, 3.435, 11.139], [1.53, 4.356, 9.328], [9.042, 3.619, 7.824], [3.614, 4.779, 5.341], [7.008, 1.477, 5.04], [4.989, 6.883, 10.44], [8.846, 6.849, 5.298], [0.788, 0.805, 18.103], [1.057, 8.197, 12.828], [8.65, 8.45, 7.45], [5.913, 5.393, 8.557], [3.898, 0.723, 9.204], [9.692, 0.978, 10.15], [9.004, 2.401, 10.613], [3.689, 3.11, 10.935], [5.58, 5.397, 10.168], [8.643, 0.706, 18.249], [4.29, 4.438, 10.297], [7.038, 2.917, 5.81], [7.981, 9.546, 9.66], [1.665, 5.462, 6.914], [4.895, 2.432, 11.8], [-0.122, 6.266, 23.901], [0.041, 3.029, 16.096], [2.361, 4.466, 19.715], [7.518, 8.007, 21.892], [4.798, 1.012, 22.088], [1.349, 6.041, 14.23], [7.563, 2.755, 23.847], [3.567, 9.827, 20.213], [-0.127, 2.766, 23.906], [4.696, 9.89, 18.354], [2.307, 8.165, 19.756], [9.821, 6.295, 18.236], [3.878, 8.421, 15.805], [-0.129, 9.768, 23.908], [6.27, 4.506, 23.474], [7.317, 7.869, 19.835], [6.242, 9.576, 19.71], [1.044, 2.792, 19.798], [2.843, 2.963, 15.871], [6.018, 1.038, 18.17], [7.518, 4.504, 21.889], [7.563, 9.752, 23.853], [4.798, 4.512, 22.084], [1.02, 8.017, 23.478], [-0.452, 1.014, 22.09], [2.076, 1.04, 19.782], [2.268, 8.023, 21.892], [1.038, 9.828, 20.098], [6.534, 5.718, 15.216], [7.518, 1.003, 21.894], [4.798, 8.015, 22.086], [6.172, 2.724, 20.123], [4.83, 2.7, 18.629], [-0.454, 8.016, 22.092], [3.682, 2.762, 22.373], [6.269, 8.007, 23.477], [2.763, 0.788, 13.644], [3.519, 2.771, 20.271], [1.018, 1.016, 23.482], [7.568, 6.251, 23.847], [8.934, 2.761, 22.376], [8.672, 2.688, 20.147], [5.122, 2.76, 23.901], [2.314, 9.768, 23.852], [3.268, 8.448, 18.033], [5.066, 8.782, 14.234], [7.364, 4.432, 19.723], [10.062, 9.645, 18.693], [9.518, 2.071, 14.579], [3.44, 1.149, 18.303], [0.568, 7.754, 18.87], [7.332, 0.939, 19.778], [2.269, 4.514, 21.888], [2.319, 6.267, 23.842], [2.316, 2.77, 23.85], [8.936, 6.26, 22.375], [8.722, 6.23, 20.26], [8.729, 4.566, 18.232], [3.072, 6.312, 20.226], [8.932, 9.763, 22.379], [6.267, 1.007, 23.479], [4.282, 10.32, 16.355], [5.125, 6.26, 23.898], [3.686, 6.263, 22.37], [6.271, 6.216, 19.388], [-0.452, 4.511, 22.09], [0.928, 4.967, 18.382], [8.726, 9.717, 20.288], [1.023, 4.514, 23.476], [3.681, 9.764, 22.377], [5.12, 9.76, 23.905], [2.269, 1.021, 21.895], [7.7, 9.868, 16.347], [3.696, 6.372, 16.13], [0.435, 0.528, 14.799], [5.764, 8.345, 17.178], [5.54, 5.874, 17.098], [2.075, 8.974, 15.455], [6.254, 3.99, 17.945], [0.879, 5.696, 11.592], [8.458, 9.056, 14.392], [2.381, 0.998, 15.896], [8.007, 1.19, 15.446], [10.016, 2.71, 18.201], [-0.197, 6.355, 16.378], [3.653, 4.351, 18.197], [8.487, 7.975, 18.252], [-0.52, 1.493, 12.727], [9.749, 9.385, 16.675], [1.799, 4.921, 16.102], [7.495, 5.303, 13.337], [0.106, 8.04, 15.013], [6.799, 8.232, 12.398], [8.606, 3.718, 13.877], [1.131, 10.651, 12.76]]}, "run_times": ["melt and quench of 2 cells with the learned potential PET-MAD, 64 runs (167 atoms): 2,707 to 6,148 s each on 4 vCPUs (AMD EPYC, Intel Xeon).", "r²SCAN relaxation in VASP, 127 runs (167 atoms): 1,610 to 22,745 s each on 16 vCPUs (AMD EPYC, Intel Xeon).", "HSE06 single point in VASP, 4 runs (167 atoms): 1,684 to 2,945 s each on 16 vCPUs (AMD EPYC, Intel Xeon).", "r²SCAN relaxation in VASP, with no result as it passed its time limit: 24,004 s on 16 vCPUs (Intel Xeon)."]}